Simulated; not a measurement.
{"formula": "Sc3Hf3FeBi2", "space_group": "P-62m", "property": "orbital make-up of the electronic states", "method": {"name": "r²SCAN, with Löwdin's projections of the states", "program": "our DFT code", "known_error": "In our tests on 61 crystals, our DFT code and VASP agreed within 0.05 eV on a centre and 1 point on a share nine times in ten, but another choice of orbitals often changes a share by 10 to 60% of itself, and typically moves a centre by 0.1 eV, or by 0.3 for an early metal's d and 0.7 for a metal's p."}, "notes": ["Our DFT code projects the states on free atoms' orbitals, made orthogonal by Löwdin's method, and our own script averages over energy, so counts and shares are approximate.", "A shell's centre is the mean energy of the middle 80% of its filled states, over all its element's atoms, and its marks are the means around their 10% and 90% points. Its count includes its share of the bonds, so a formally empty shell has one too.", "Energies are from the Fermi level, and states are counted down to −12 eV, or −17 for Sc 3d, Hf 5d, Bi 6s and Bi 6p. A shell may have gaps between its marks, so its centre is a mean and needn't be a level. Weight in a distant band can pull a mark far out, and the centre too.", "Densities of states are of both spins, and are converged to about 5%, except beside narrow peaks and in dips. Those at the Fermi level are averaged over about 0.1 eV, so beside a steep edge they take in its tail.", "The rest of the states lies in shells that aren't named, such as most elements' outer s, or in no orbital, as between the atoms. Most metals' empty p shells aren't projected on, so their neighbours' counts and shares take in part of that weight.", "The d shell of Sc is wide enough to take in part of the neighbours' states, so its weight in the filled states and at the Fermi level can be too high.", "These states are calculated without spin–orbit coupling, which would split Bi 6p and Hf 5d.", "The remaining notes are on the crystal's structure and ground state.", "r²SCAN puts the magnetic metals Cr, Fe and Co too low in energy beside many of their compounds, so one that has been made can seem unstable, most of all where that element is among its competing phases.", "r²SCAN can give a metal moments that are too large, or that the real one lacks, and can choose the wrong order."], "values": {"filled_shells": {"Sc 3d": {"electrons_per_atom": 1.8, "centre_eV": -1.54, "lower_mark_eV": -4.5, "upper_mark_eV": -0.3}, "Hf 5d": {"electrons_per_atom": 3.1, "centre_eV": -1.74, "lower_mark_eV": -3.9, "upper_mark_eV": -0.4}, "Fe 3d": {"electrons_per_atom": 6.7, "centre_eV": -2.54, "lower_mark_eV": -3.5, "upper_mark_eV": -1.0}, "Bi 6s": {"electrons_per_atom": 1.6, "centre_eV": -11.62, "lower_mark_eV": -12.1, "upper_mark_eV": -9.6}, "Bi 6p": {"electrons_per_atom": 3.9, "centre_eV": -3.24, "lower_mark_eV": -4.8, "upper_mark_eV": -1.3}}, "states_at_the_fermi_level_per_eV_per_atom": 0.37, "mean_states_per_eV_per_atom_in_ranges_from_the_fermi_level": {"−1.5 to 0 eV": 0.86, "−0.3 to 0 eV": 0.5, "0 to 0.3 eV": 0.62, "0 to 1.5 eV": 0.9}, "shares_at_the_fermi_level_percent": {"Hf 5d": 45, "Sc 3d": 36, "Fe 3d": 8, "Bi 6p": 4, "the rest": 8}, "states_at_the_fermi_level_per_eV_per_atom_of_its_element": {"Sc 3d": 0.4, "Hf 5d": 0.5, "Fe 3d": 0.27, "Bi 6s": 0.002, "Bi 6p": 0.064}}, "structure": {"cell": {"a": 7.714, "c": 3.968}, "sites": [["Sc", "3f", 0.389, 0, 0], ["Hf", "3g", 0.7762, 0, 0.5], ["Fe", "1a", 0, 0, 0], ["Bi", "2d", "1/3", "2/3", 0.5]], "relaxed_in": "r²SCAN", "starting_structure": "a calculated one from the Open Quantum Materials Database"}, "ground_state": {"method": "r²SCAN", "program": "our DFT code", "energy_above_hull_meV_per_atom": 66, "magnetic_order": "ferromagnetic"}, "notes_on_the_results": {"notes": ["Within 1.5 eV of the Fermi level the density of states, per eV and atom and averaged over about 0.1 eV, is highest (1.24) at −1.15 eV. It stays above half of that from −1.83 to −0.88 eV, which reaches beyond those 1.5 eV. Within 1.5 eV of the Fermi level it is lowest (0.37) at the Fermi level."]}, "run_times": {"this_property": ["Our DFT code, r²SCAN single point with density of states (9 atoms, 324 k-points, 1,700-point k-mesh for the density of states, spin-polarised): 70 s on 16 vCPUs (AMD EPYC)."]}}